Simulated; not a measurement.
{"series": "Ions by the loss of X from Al(PMe3)X3, in the gas", "what_changes": "the ligand X", "about": "These values are gathered from the members' own records, and the series may have further members that aren't given here. A pair of members is compared in the methods that have both. The methods disagree on it if two put it in opposite orders, each by more than any stated margin, and it's otherwise too close to tell if one is within that margin. Signs are counted likewise. A percentage is null where the mean size is within the margin. Agreement between methods doesn't show that they're right.", "quantities": [{"quantity": "the threshold at 0 K of dissociative attachment, with the electron on what is lost, in eV", "methods_and_checks": ["A threshold is the least energy that an electron has to bring for the parts at rest, with no barrier or resonance calculated, and a negative one means that the step gives out energy. Single points in PySCF, in a triple-zeta basis with diffuse functions (quadruple zeta for CCSD(T)), on ωB97X-D3(BJ) structures, with a shared spin–orbit shift and, unless the value is vertical, zero-point energy. A member may never have been made. Each ion has the lowest form that any start reached. Other isomers weren't searched for, and may lie lower. Thresholds of attachment aren't checked against measurements."], "members": [{"member": "e⁻ + AlH3(PMe3) → AlH2(PMe3) + H⁻ (X = H)", "ωB97M-V": 2.92, "PBE0-D3(BJ)": 2.8, "r²SCAN-D4": 2.72, "B2GP-PLYP-D3(BJ)": 3.03, "CCSD(T)": 2.86}, {"member": "e⁻ + AlMe3(PMe3) → AlMe2(PMe3) + CH3⁻ (X = Me)", "ωB97M-V": 3.64, "PBE0-D3(BJ)": 3.47, "r²SCAN-D4": 3.37, "B2GP-PLYP-D3(BJ)": 3.56, "CCSD(T)": 3.5}, {"member": "e⁻ + AlF3(PMe3) → AlF2(PMe3) + F⁻ (X = F)", "ωB97M-V": 3.81, "PBE0-D3(BJ)": 3.6, "r²SCAN-D4": 3.65, "B2GP-PLYP-D3(BJ)": 3.73, "CCSD(T)": 3.8}, {"member": "e⁻ + AlCl3(PMe3) → AlCl2(PMe3) + Cl⁻ (X = Cl)", "ωB97M-V": 1.81, "PBE0-D3(BJ)": 1.65, "r²SCAN-D4": 1.62, "B2GP-PLYP-D3(BJ)": 1.77, "CCSD(T)": 1.78}, {"member": "e⁻ + AlBr3(PMe3) → AlBr2(PMe3) + Br⁻ (X = Br)", "ωB97M-V": 1.32, "PBE0-D3(BJ)": 1.18, "r²SCAN-D4": 1.12, "B2GP-PLYP-D3(BJ)": 1.31, "CCSD(T)": 1.26}], "agreement": {"margin": 0.05, "all methods": {"on_each_member's_sign": {"agree": 5, "disagree": 0}, "on_each_pair's_order": {"agree": 10, "disagree": 0}}, "PBE0-D3(BJ) against ωB97M-V": {"on_each_member's_sign": {"agree": 5, "disagree": 0}, "on_each_pair's_order": {"agree": 10, "disagree": 0}, "mean_difference": -0.16, "mean_absolute_difference_as_percent_of_the_mean_size": 5.9, "mean_absolute_difference_in_changes_between_members_as_percent_of_their_mean_size": 3.1}, "r²SCAN-D4 against ωB97M-V": {"on_each_member's_sign": {"agree": 5, "disagree": 0}, "on_each_pair's_order": {"agree": 10, "disagree": 0}, "mean_difference": -0.204, "mean_absolute_difference_as_percent_of_the_mean_size": 7.6, "mean_absolute_difference_in_changes_between_members_as_percent_of_their_mean_size": 3.4}, "B2GP-PLYP-D3(BJ) against ωB97M-V": {"on_each_member's_sign": {"agree": 5, "disagree": 0}, "on_each_pair's_order": {"agree": 10, "disagree": 0}, "mean_difference": -0.02, "mean_absolute_difference_as_percent_of_the_mean_size": 2.4, "mean_absolute_difference_in_changes_between_members_as_percent_of_their_mean_size": 6.6}, "CCSD(T) against ωB97M-V": {"on_each_member's_sign": {"agree": 5, "disagree": 0}, "on_each_pair's_order": {"agree": 10, "disagree": 0}, "mean_difference": -0.06, "mean_absolute_difference_as_percent_of_the_mean_size": 2.2, "mean_absolute_difference_in_changes_between_members_as_percent_of_their_mean_size": 4.3}}}, {"quantity": "the threshold at 0 K of dissociative ionisation, in eV", "methods_and_checks": ["A threshold is the least energy that an electron has to bring for the parts at rest, with no barrier or resonance calculated, and a negative one means that the step gives out energy. Single points in PySCF, in a triple-zeta basis with diffuse functions (quadruple zeta for CCSD(T)), on ωB97X-D3(BJ) structures, with a shared spin–orbit shift and, unless the value is vertical, zero-point energy. A member may never have been made. Each ion has the lowest form that any start reached. Other isomers weren't searched for, and may lie lower. The check that follows covers only the members that are marked as within it. On 16 measured thresholds of dissociative ionisation (of halomethanes, three hydrides and three carbonyls), ωB97M-V is off by a mean of 0.25 eV (2.1%), which passes the limit of 3% that was set beforehand, as do its trends."], "members": [{"member": "e⁻ + AlH3(PMe3) → AlH2(PMe3)⁺ + H + 2 e⁻ (X = H)", "ωB97M-V": 8.83, "PBE0-D3(BJ)": 8.72, "r²SCAN-D4": 8.83, "B2GP-PLYP-D3(BJ)": 8.71, "CCSD(T)": 8.86}, {"member": "e⁻ + AlF3(PMe3) → AlF2(PMe3)⁺ + F + 2 e⁻ (X = F)", "ωB97M-V": 12.63, "PBE0-D3(BJ)": 12.46, "r²SCAN-D4": 12.63, "B2GP-PLYP-D3(BJ)": 12.62, "CCSD(T)": 12.73}, {"member": "e⁻ + AlCl3(PMe3) → AlCl2(PMe3)⁺ + Cl + 2 e⁻ (X = Cl)", "ωB97M-V": 10.92, "PBE0-D3(BJ)": 10.85, "r²SCAN-D4": 10.91, "B2GP-PLYP-D3(BJ)": 10.86, "CCSD(T)": 10.93}, {"member": "e⁻ + AlBr3(PMe3) → AlBr2(PMe3)⁺ + Br + 2 e⁻ (X = Br)", "ωB97M-V": 10.1, "PBE0-D3(BJ)": 10.13, "r²SCAN-D4": 10.16, "B2GP-PLYP-D3(BJ)": 10.13, "CCSD(T)": 10.16}], "agreement": {"margin": 0.05, "all methods": {"on_each_member's_sign": {"agree": 4, "disagree": 0}, "on_each_pair's_order": {"agree": 6, "disagree": 0}}, "PBE0-D3(BJ) against ωB97M-V": {"on_each_member's_sign": {"agree": 4, "disagree": 0}, "on_each_pair's_order": {"agree": 6, "disagree": 0}, "mean_difference": -0.08, "mean_absolute_difference_as_percent_of_the_mean_size": 0.9, "mean_absolute_difference_in_changes_between_members_as_percent_of_their_mean_size": 5.2}, "r²SCAN-D4 against ωB97M-V": {"on_each_member's_sign": {"agree": 4, "disagree": 0}, "on_each_pair's_order": {"agree": 6, "disagree": 0}, "mean_difference": 0.0125, "mean_absolute_difference_as_percent_of_the_mean_size": 0.2, "mean_absolute_difference_in_changes_between_members_as_percent_of_their_mean_size": 1.7}, "B2GP-PLYP-D3(BJ) against ωB97M-V": {"on_each_member's_sign": {"agree": 4, "disagree": 0}, "on_each_pair's_order": {"agree": 6, "disagree": 0}, "mean_difference": -0.04, "mean_absolute_difference_as_percent_of_the_mean_size": 0.5, "mean_absolute_difference_in_changes_between_members_as_percent_of_their_mean_size": 4.1}, "CCSD(T) against ωB97M-V": {"on_each_member's_sign": {"agree": 4, "disagree": 0}, "on_each_pair's_order": {"agree": 6, "disagree": 0}, "mean_difference": 0.05, "mean_absolute_difference_as_percent_of_the_mean_size": 0.5, "mean_absolute_difference_in_changes_between_members_as_percent_of_their_mean_size": 2.5}}}, {"quantity": "the threshold at 0 K of dissociative attachment, with the electron on what remains, in eV", "methods_and_checks": ["A threshold is the least energy that an electron has to bring for the parts at rest, with no barrier or resonance calculated, and a negative one means that the step gives out energy. Single points in PySCF, in a triple-zeta basis with diffuse functions (quadruple zeta for CCSD(T)), on ωB97X-D3(BJ) structures, with a shared spin–orbit shift and, unless the value is vertical, zero-point energy. A member may never have been made. Each ion has the lowest form that any start reached. Other isomers weren't searched for, and may lie lower. Thresholds of attachment aren't checked against measurements."], "members": [{"member": "e⁻ + AlH3(PMe3) → AlH2(PMe3)⁻ + H (X = H)", "ωB97M-V": 3.07, "PBE0-D3(BJ)": 2.93, "r²SCAN-D4": 2.97, "B2GP-PLYP-D3(BJ)": 3.14, "CCSD(T)": 3.02}, {"member": "e⁻ + AlF3(PMe3) → AlF2(PMe3)⁻ (as loosely held pieces) + F (X = F)", "note": "AlF2(PMe3)⁻ has 1 stretched or broken Al–P bond (5.23 Å). Without the long bond, its pieces are AlF2 (Hirshfeld charge -0.90) and C3H9P (Hirshfeld charge -0.10). So this value isn't comparable with an intact ion's.", "ωB97M-V": 5.77, "PBE0-D3(BJ)": 5.8, "r²SCAN-D4": 6.02, "B2GP-PLYP-D3(BJ)": 6.0, "CCSD(T)": 5.89}, {"member": "e⁻ + AlCl3(PMe3) → AlCl2(PMe3)⁻ (as loosely held pieces) + Cl (X = Cl)", "note": "AlCl2(PMe3)⁻ has 1 stretched or broken Al–P bond (5.77 Å). Without the long bond, its pieces are AlCl2 (Hirshfeld charge -0.87) and C3H9P (Hirshfeld charge -0.13). So this value isn't comparable with an intact ion's.", "ωB97M-V": 3.8, "PBE0-D3(BJ)": 3.97, "r²SCAN-D4": 4.09, "B2GP-PLYP-D3(BJ)": 3.99, "CCSD(T)": 3.85}, {"member": "e⁻ + AlBr3(PMe3) → AlBr2(PMe3)⁻ + Br (X = Br)", "ωB97M-V": 2.84, "PBE0-D3(BJ)": 3.01, "r²SCAN-D4": 3.13, "B2GP-PLYP-D3(BJ)": 3.07, "CCSD(T)": 2.95}], "agreement": {"margin": 0.05, "all methods": {"on_each_member's_sign": {"agree": 4, "disagree": 0}, "on_each_pair's_order": {"agree": 5, "disagree": 1}}, "PBE0-D3(BJ) against ωB97M-V": {"on_each_member's_sign": {"agree": 4, "disagree": 0}, "on_each_pair's_order": {"agree": 5, "disagree": 1}, "mean_difference": 0.0575, "mean_absolute_difference_as_percent_of_the_mean_size": 3.3, "mean_absolute_difference_in_changes_between_members_as_percent_of_their_mean_size": 11.2}, "r²SCAN-D4 against ωB97M-V": {"on_each_member's_sign": {"agree": 4, "disagree": 0}, "on_each_pair's_order": {"agree": 5, "disagree": 1}, "mean_difference": 0.183, "mean_absolute_difference_as_percent_of_the_mean_size": 6.0, "mean_absolute_difference_in_changes_between_members_as_percent_of_their_mean_size": 12.7}, "B2GP-PLYP-D3(BJ) against ωB97M-V": {"on_each_member's_sign": {"agree": 4, "disagree": 0}, "on_each_pair's_order": {"agree": 6, "disagree": 0}, "mean_difference": 0.18, "mean_absolute_difference_as_percent_of_the_mean_size": 4.7, "mean_absolute_difference_in_changes_between_members_as_percent_of_their_mean_size": 5.5}, "CCSD(T) against ωB97M-V": {"on_each_member's_sign": {"agree": 4, "disagree": 0}, "on_each_pair's_order": {"agree": 6, "disagree": 0}, "mean_difference": 0.0575, "mean_absolute_difference_as_percent_of_the_mean_size": 2.1, "mean_absolute_difference_in_changes_between_members_as_percent_of_their_mean_size": 6.0}}}]}